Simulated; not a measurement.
{"formula": "C4H26B14N4O26", "space_group": "P-1", "property": "refractive index and optical absorption", "method": {"name": "r²SCAN+rVV10 by independent particles, moved to HSE06's gap, without excitons, local fields, phonons or spin–orbit coupling", "program": "dft", "known_error": "In our tests on three crystals of molecules or rare-gas atoms the refractive index was 6 to 9% too high, partly because their relaxed cells are denser than the measured ones."}, "notes": ["The onsets rest on HSE06's gap, which is too narrow in such crystals, and leave out excitons, which lower a real edge and so take back much of that error, or reverse it. In our two tests, that gap lay 0.3 and 0.4 eV above the measured edge of absorption.", "The remaining notes are on the crystal's structure and ground state.", "In a crystal of molecules, the gap in r²SCAN+rVV10 was typically 35 to 45% narrower than by G₀W₀ in our tests."], "values": {"refractive_index_at_long_wavelengths": 1.53, "electronic_permittivity": 2.33, "refractive_index_at_589_nm": 1.54, "refractive_index_at_589_nm_by_polarisation": {"at 37° from b": 1.5, "at 43° from c": 1.54, "at 28° from a": 1.56}, "birefringence_at_long_wavelengths": 0.064, "birefringence_at_589_nm": 0.066, "abbe_number": 85, "onset_of_direct_absorption_at_1_per_μm_eV": 8.18, "onset_above_band_gap_eV": 0.56, "onset_of_direct_absorption_at_10_per_μm_eV": 8.75, "direct_absorption_at_589_nm_per_μm": 0, "efficiency_of_an_ideal_solar_cell_0.5_μm_thick_by_direct_absorption_percent": 0.0}, "structure": {"cell": {"a": 8.438, "b": 8.669, "c": 9.994, "alpha": 94.42, "beta": 97.31, "gamma": 116.62}, "sites": [["C", "2i", 0.0832, 0.2085, 0.1304], ["C", "2i", 0.1731, 0.262, 0.2794], ["H", "2i", 0.0386, 0.9167, 0.8843], ["H", "2i", 0.0334, 0.7033, 0.0198], ["H", "2i", 0.0665, 0.6553, 0.863], ["H", "2i", 0.0839, 0.2807, 0.3416], ["H", "2i", 0.0902, 0.0045, 0.3144], ["H", "2i", 0.1358, 0.4606, 0.0906], ["H", "2i", 0.1438, 0.5201, 0.5684], ["H", "2i", 0.1755, 0.1996, 0.0665], ["H", "2i", 0.2617, 0.149, 0.4314], ["H", "2i", 0.3008, 0.3817, 0.2943], ["H", "2i", 0.2959, 0.096, 0.2765], ["H", "2i", 0.2813, 0.7537, 0.6892], ["H", "2i", 0.4649, 0.2153, 0.618], ["B", "2i", 0.0313, 0.3215, 0.7462], ["B", "2i", 0.2023, 0.6464, 0.4133], ["B", "2i", 0.2777, 0.2644, 0.6855], ["B", "2i", 0.2932, 0.7976, 0.2122], ["B", "2i", 0.3526, 0.5098, 0.8525], ["B", "2i", 0.4097, 0.9759, 0.8118], ["B", "2i", 0.4665, 0.7493, 0.0446], ["O", "2i", 0.0257, 0.5998, 0.365], ["O", "2i", 0.0994, 0.2079, 0.6837], ["O", "2i", 0.1143, 0.7799, 0.187], ["O", "2i", 0.1766, 0.4651, 0.8452], ["O", "2i", 0.2526, 0.6004, 0.5339], ["O", "2i", 0.2614, 0.8191, 0.7633], ["O", "2i", 0.3141, 0.6924, 0.0978], ["O", "2i", 0.3311, 0.7357, 0.3408], ["O", "2i", 0.3312, 0.1721, 0.6015], ["O", "2i", 0.3879, 0.0887, 0.9053], ["O", "2i", 0.4077, 0.4146, 0.77], ["O", "2i", 0.4288, 0.982, 0.2259], ["O", "2i", 0.4871, 0.6532, 0.9383], ["N", "2i", 0.0275, 0.3379, 0.0839], ["N", "2i", 0.2084, 0.1209, 0.3271]], "relaxed_in": "r²SCAN+rVV10", "starting_structure": "a measured one from the Crystallography Open Database"}, "ground_state": {"method": "r²SCAN+rVV10", "program": "dft", "energy_above_hull_meV_per_atom": 33, "magnetic_order": "none"}, "notes_on_the_results": {"notes": ["Every transition is moved up by 1.31 eV, which makes the least direct gap 7.65 eV, as in HSE06. The band gap in HSE06 is 7.62 eV, and without phonons nothing is absorbed between the two.", "The transition across r²SCAN+rVV10's least direct gap, at Γ, is weak: its Kane energy 2|p|²/m is 0.10 eV, as a mean over polarisations. The first transition at that point whose mean Kane energy is 1 eV or more lies 1.99 eV higher.", "Direct absorption that is under 1 per μm, but can still matter in a thick piece, begins at the least direct gap of 7.65 eV.", "Some polarisation reaches 1 per μm at 8.10 eV, and at 8.42 eV all of them do, a spread of 0.32 eV. The first polarisation lies at 41° from b and the last at 29° from a, 87° apart.", "Up to 15 eV, the mean ε₂, smoothed by 0.1 eV, has peaks of 2.0 at 9.8 eV and 1.9 at 11.5 eV."]}, "run_times": {"this_property": ["HSE06 single point with band energies (74 atoms, 12 k-points, bands at 6 k-points): 61 s on 32 vCPUs (Intel Xeon).", "r²SCAN+rVV10 single point with independent-particle optics (74 atoms, 32 k-points, 304 bands, k·p interpolation between the k-points): 2.2 min on 16 vCPUs (Intel Xeon).", "r²SCAN+rVV10 single point with independent-particle optics (74 atoms, 32 k-points, 1 k-point for the optics, 122 empty bands): 77 s on 16 vCPUs (Intel Xeon).", "Together these used 89 vCPU-minutes."]}}